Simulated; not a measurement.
{"formula": "Cs2CoTeO6", "space_group": "C2/m", "property": "Bader charges", "method": {"name": "r²SCAN+U (U = 2.3 eV on Co), with Bader's analysis of the density", "program": "our DFT code", "known_error": "In our tests on over 100 crystals, our DFT code's and VASP's mean charges of an element differed by 0.01 e in the median, and by about 0.3 e at most, in perchlorates, where our DFT code's match a calculation with all the electrons."}, "notes": ["A Bader charge is not an oxidation state: in a salt it's usually smaller, and in an alloy it also counts how the atoms share the space.", "Our own script averages the atoms' charges, and gives any maximum of the density on a bond between two like atoms of a non-metal or metalloid to those atoms.", "The values leave out spin–orbit coupling.", "The remaining notes are on the crystal's structure and ground state.", "In our tests on oxides, the gap in r²SCAN with a U missed measured ones by 0.5 eV on average, and was about as often too wide as too narrow.", "r²SCAN+U can choose the wrong magnetic order, or give one to a crystal that really has none.", "With a U, an order of the d orbitals can distort a crystal far more than it really does."], "caution": "The crystal's structure or ground state is in some doubt; see the notes after the results.", "values": {"mean_charges_e": {"Cs": 0.9, "Co": 1.6, "Te": 3.28, "O": -1.11}, "mean_basin_volumes_Å3": {"Cs": 35.8, "Co": 7.1, "Te": 9.2, "O": 16.0}}, "structure": {"cell": {"a": 11.197, "b": 6.448, "c": 5.097, "beta": 90.1}, "sites": [["Cs", "4i", 0.3327, 0, 0.7993], ["Co", "2a", 0, 0, 0], ["Te", "2c", 0, 0, 0.5], ["O", "4i", 0.1298, 0, 0.2517], ["O", "8j", 0.0639, 0.1938, 0.758]], "relaxed_in": "r²SCAN+U (U = 2.3 eV on Co)", "starting_structure": "a calculated one from the Alexandria database"}, "ground_state": {"method": "r²SCAN+U", "program": "our DFT code", "energy_above_hull_meV_per_atom": 41, "magnetic_order": "ferromagnetic", "kind_of_order_is_decided_in_this_method": false}, "notes_on_the_results": {"notes": ["The remaining notes are on the crystal's structure and ground state.", "The crystal's structure is within 0.1 Å of space group P-3m1.", "The crystal's relaxation began in space group P-3m1 with 10 atoms in the primitive cell, and didn't keep that symmetry.", "The magnetic order is undecided, since the lowest states are too close to rank with confidence."]}, "run_times": {"this_property": ["Our DFT code, r²SCAN+U single point with Bader charges (10 atoms, 216 k-points, spin-polarised): 38 s on 16 vCPUs (Intel Xeon)."]}}